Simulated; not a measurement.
{"formula": "Ba2BiCu4O8", "space_group": "Cmmm", "property": "altermagnetism and spin splitting", "method": {"name": "r²SCAN+U (U = 3 eV on Cu)", "program": "dft", "known_error": "Its classing of a given order agreed with a second analysis for all 137 antiferromagnets in our tests, so it is as sure as the calculated order and structure."}, "notes": ["These values belong to the calculated collinear order, which may well not be the real one, and another order would have others.", "The values leave out spin–orbit coupling.", "The remaining notes are on the crystal's structure and ground state.", "r²SCAN+U can choose the wrong magnetic order, or give one to a crystal that really has none."], "caution": "The crystal's structure or ground state is in some doubt; see the notes after the results.", "structure": {"cell": {"a": 3.891, "b": 27.367, "c": 3.909}, "sites": [["Ba", "4i", 0, 0.1362, 0], ["Bi", "2a", 0, 0, 0], ["Cu", "4j", 0, 0.2864, 0.5], ["Cu", "4j", 0, 0.4358, 0.5], ["O", "4i", 0, 0.4433, 0], ["O", "4j", 0, 0.056, 0.5], ["O", "4j", 0, 0.218, 0.5], ["O", "4j", 0, 0.3528, 0.5]], "relaxed_in": "r²SCAN+U (U = 3 eV on Cu)", "starting_structure": "a calculated one, made by putting other elements into a structure from the Materials Project or the Crystallography Open Database and relaxing it with the learned potential PET-OMat"}, "values": {"is_altermagnet": false, "largest_spin_moment_within_a_sphere_μB": 0.6}, "ground_state": {"method": "r²SCAN+U", "program": "dft", "energy_above_hull_meV_per_atom": 59, "magnetic_order": "antiferromagnetic"}, "notes_on_the_results": {"notes": ["In the calculated order, spins are opposed in all of the Cu2–Cu2 pairs at 3.51 Å and in all at 3.89 Å. An element's sites are numbered as they come in the structure. The real crystal's pattern can be another.", "It isn't an altermagnet, since a translation takes one spin's atoms to the other's, which makes the two spins' bands the same at every k-point. None of the orders that were searched is one.", "The remaining notes are on the crystal's structure and ground state.", "The crystal comes out as a metal with its U, which suits insulators: a U favours moments, and an order of charges or orbitals that would open a gap can be missed."]}}